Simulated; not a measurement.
{"formula": "Ba2Sr4Ca5", "space_group": "C2/m", "property": "relaxed structure and formation energy", "method": {"name": "r²SCAN", "program": "dft", "known_error": "On alloys and other crystals with few anions or none in our tests, it missed measured formation enthalpies by 0.05 eV per atom and volumes by 1.5% on average. Its competing phases and elements may have used any of our builds. Put on one zero, their energies agreed within 0.13 meV per atom in nine of ten, but about one magnetic run in fifty ended in another state."}, "notes": ["A learned potential took the relaxation's first steps, and DFT finished it. No distortion of lower symmetry was looked for, except any that an order of spins or orbitals brings, so the crystal may be unstable against one.", "The hull is built from a list of measured and predicted phases of these elements, in the same method. Most of those were relaxed by a learned potential and then loosely by DFT, which in a few left the potential's cell as it was.", "The states at the Fermi level are averaged over about 0.1 eV.", "A label such as Sr1 counts that element's sites, in the structure's order.", "The formation energy is relative to bcc Ba, fcc Sr (ferromagnetic in r²SCAN, unlike the real metal; the moments lower that metal by about 8 meV per Sr atom) and fcc Ca.", "Our list of phases has no other structure of this formula, so none was compared."], "caution": "Some of these results are doubtful; see the notes after them.", "values": {"formation_energy_eV_per_atom": 0.058, "energy_above_hull_meV_per_atom": 68, "cohesive_energy_eV_per_atom": 1.91, "band_gap_eV": 0.0, "states_at_fermi_level_per_eV_per_atom": 0.89, "unenhanced_sommerfeld_coefficient_mJ_per_K2_per_mol_of_atoms": 2.11, "density_g_per_cm3": 2.32, "volume_Å3_per_atom": 53.7, "magnetic_order": "none", "kind_of_order_is_decided_in_this_method": false, "dimensions_of_bonding": 3, "is_polar": false, "nearest_neighbours_Å": {"Ca–Ca": 3.76, "Sr–Ca": 3.96, "Ba–Ca": 3.97, "Sr–Sr": 3.98}, "neighbours": {"Ba": "7 Ca at 3.97 to 4.66 Å, 4 Sr (2 at 4.10, 1 at 4.21 and 1 at 4.92 Å) and 1 Ba at 4.64 Å", "Sr1": "4 Sr (1 at 3.98, 1 at 4.69 and 2 at 4.71 Å), 9 Ca at 4.17 to 4.66 Å and 1 Ba at 4.92 Å", "Sr2": "6 Ca (2 at 3.96, 2 at 4.16 and 2 at 4.31 Å), 2 Sr at 3.98 and 4.02 Å and 3 Ba (2 at 4.10 and 1 at 4.21 Å)", "Ca1": "4 Ca at 3.76 Å, 2 Ba at 4.34 Å and 2 Sr at 4.49 Å", "Ca2": "3 Ca (1 at 3.76, 1 at 3.96 and 1 at 4.08 Å), 6 Sr at 3.96 to 4.63 Å and 3 Ba (1 at 3.97, 1 at 4.05 and 1 at 4.66 Å)"}, "lowest_mixture_of_other_formulas": [{"formula": "Sr2Ca", "space_group": "P-3m1", "share_of_atoms": 0.503, "formation_energy_eV_per_atom": -0.01, "structure_is_from": "our own calculations"}, {"formula": "Ca", "share_of_atoms": 0.287}, {"formula": "Ba13Sr2", "space_group": "P-1", "share_of_atoms": 0.21, "formation_energy_eV_per_atom": -0.022, "structure_is_from": "Alexandria"}], "energy_above_that_mixture_meV_per_atom": 68}, "structure": {"cell": {"a": 13.46, "b": 8.048, "c": 10.956, "beta": 95.5}, "sites": [["Ba", "4i", 0.1317, 0, 0.6533], ["Sr", "4i", 0.3349, 0, 0.0515], ["Sr", "4i", 0.3604, 0, 0.4162], ["Ca", "2a", 0, 0, 0], ["Ca", "8j", 0.1074, 0.2537, 0.2695]], "relaxed_in": "r²SCAN", "before_relaxation": {"source": "a calculated one from the Alexandria database", "space_group": "C2/m", "cell": {"a": 13.13, "b": 8.009, "c": 10.828, "beta": 93.47}, "sites": [["Ba", "4i", 0.1289, 0, 0.644], ["Sr", "4i", 0.3337, 0, 0.0466], ["Sr", "4i", 0.3637, 0, 0.4135], ["Ca", "2a", 0, 0, 0], ["Ca", "8j", 0.113, 0.2516, 0.2721]]}}, "notes_on_the_results": {"notes": ["No moments are counted, by the atomic spheres and the net moment, but the run that gives its energy is spin-polarised, which the real crystal may not be. Its spin density's absolute value adds up to 0.51 μB per atom. Other results here may be for a state without spin. A rougher run with a net moment of 1 μB held in the primitive cell lay 28 meV per atom lower, so a state with moments probably lies lower. In the run that had moments, the largest on an atom was 0.08 μB."]}, "run_times": {"relaxation_and_ground_state": ["The learned potential PET-MAD, first guess at the structure, which DFT may not use (11 atoms): 17 s on 4 vCPUs (Intel Xeon).", "r²SCAN single point, 2 runs (11 atoms): 20 s (64 k-points, light settings) and 38 s (18 k-points, spin-polarised) on 4 vCPUs.", "r²SCAN single point, 9 runs (spin-polarised, light settings): from 27 s (11 atoms, 60 k-points) to 5.3 min (22 atoms, 36 k-points) on 16 vCPUs, summing to 11 min.", "r²SCAN relaxation, 5 runs (11 atoms): from 15 s (160 k-points, 2 steps) to 2.3 min (75 k-points, spin-polarised, 7 steps) on 16 vCPUs (AMD EPYC), summing to 6.0 min.", "r²SCAN single point with band energies, 3 runs (11 atoms, bands at 133 k-points): from 19 s (75 k-points) to 1.7 min (160 k-points, spin-polarised) on 16 vCPUs (AMD EPYC), summing to 2.5 min.", "Together these used 5.3 vCPU-hours."]}}